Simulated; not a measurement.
{"formula": "VMnGa5", "space_group": "Cmmm", "property": "plasma frequency and Fermi velocity", "method": {"name": "r²SCAN", "program": "The DFT code and BoltzTraP2 26.3.1", "known_error": "In our tests on 28 metals, its plasma frequencies missed the measured ones by 13% in the median and were mostly too high, most of all in the magnets Fe and FeSn, at 1.7 and 2.6 times the measured."}, "notes": ["BoltzTraP2 interpolated the bands from 1136 irreducible k-points. The sums over the Fermi surface are at 300 K, without spin–orbit coupling. The plasma frequency is Drude's, unscreened. All electrons are taken to have one mean free path λ, which isn't calculated. Correlations that make electrons heavier are left out.", "These are the figures of the magnetic order that is given, and can change much with that order.", "The remaining notes are on the crystal's structure and ground state.", "r²SCAN can give a metal moments that are too large, or that the real one lacks, and can choose the wrong order."], "values": {"plasma_frequency_eV": 2.42, "rms_fermi_velocity_1e5_m_per_s": 3.75, "resistivity_times_mean_free_path_1e-16_ohm_m2": 34.6, "lowest_plasma_frequency_eV": 2.22, "highest_plasma_frequency_eV": 2.59, "resistivity_times_mean_free_path_along_best_axis_1e-16_ohm_m2": 32.6, "resistivity_times_mean_free_path_along_worst_axis_1e-16_ohm_m2": 39.4, "spin_polarisation_of_current_percent": 21}, "structure": {"cell": {"a": 12.538, "b": 12.514, "c": 2.676}, "sites": [["V", "4g", 0.1797, 0, 0], ["Mn", "4i", 0, 0.32, 0], ["Ga", "2c", 0.5, 0, 0.5], ["Ga", "2d", 0, 0, 0.5], ["Ga", "8q", 0.1171, 0.1785, 0.5], ["Ga", "8q", 0.1784, 0.3836, 0.5]], "relaxed_in": "r²SCAN", "starting_structure": "a calculated one from the Materials Project"}, "ground_state": {"method": "r²SCAN", "program": "dft", "energy_above_hull_meV_per_atom": 27, "magnetic_order": "ferromagnetic"}, "notes_on_the_results": {"notes": ["The plasma frequency is 2.59 eV along a, 2.44 along c and 2.22 along b, with a root mean square of 2.42.", "The resistivity times λ is 32.6 × 10⁻¹⁶ Ω m² along c, 32.6 along a and 39.4 along b, with a harmonic mean of 34.6.", "The mean plasma frequency is 1.88 eV for the majority spin and 1.52 eV for the minority spin, which add in squares. In these sums the two spins have 0.14 and 0.10 states per eV and atom, with root-mean-square velocities of 3.82 and 3.64 × 10⁵ m/s. With one relaxation time, the current's spin polarisation is 21%, in favour of the majority spin."]}, "run_times": {"this_property": ["r²SCAN single point with band energies, 8 runs (14 atoms, 416 k-points, spin-polarised): from 29 s (bands at 320 k-points) to 73 s (bands at 568 k-points) on 16 vCPUs, summing to 6.6 min.", "BoltzTraP2, band interpolation and Boltzmann transport, 4 runs (14 atoms, 14 bands): from 2 s (69 irreducible k-points) to 6 s (1,136 irreducible k-points) on 4 vCPUs (AMD EPYC), summing to 15 s.", "Together these used 1.8 vCPU-hours."]}}